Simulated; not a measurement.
{"formula": "Sc4Co2Pt", "space_group": "R-3m", "property": "relaxed structure and formation energy", "method": {"name": "r²SCAN", "program": "dft", "known_error": "On magnetic metals in our tests, it missed measured formation enthalpies by 0.08 eV per atom and volumes by 2% on average. Its competing phases and elements may have used any of our builds. Put on one zero, their energies agreed within 0.13 meV per atom in nine of ten, but about one magnetic run in fifty ended in another state."}, "notes": ["A learned potential took the relaxation's first steps, and DFT finished it. No distortion of lower symmetry was looked for, except any that an order of spins or orbitals brings, so the crystal may be unstable against one.", "The values with spin–orbit coupling rest on a further run, with no atom moved and the spins started along c. All the others leave it out.", "The hull is built from a list of measured and predicted phases of these elements, in the same method. Most of those were relaxed by a learned potential and then loosely by DFT, which in a few left the potential's cell as it was.", "In our tests the cohesive energies of 22 transition metals missed by 0.4 eV per atom on average, and a compound carries its elements' errors in proportion.", "The states at the Fermi level are averaged over about 0.1 eV.", "A label such as Sc1 counts that element's sites, in the structure's order.", "The formation energy is relative to hcp Sc (ferromagnetic in r²SCAN, unlike the real metal; the moments lower that metal by about 40 meV per Sc atom), ferromagnetic fcc Co (lower in r²SCAN than its usual form) and fcc Pt.", "Our list of phases has no other structure of this formula, so none was compared.", "r²SCAN puts the magnetic metals Cr, Fe and Co too low in energy beside many of their compounds, so one that has been made can seem unstable, most of all where that element is among its competing phases. In our tests, the formation energies of CoSb, Co₂P, Zr₂Co, HfCo₂, FeGe, FeSi and Cr₃Si lay about 0.1 to 0.2 eV per atom above measured ones, but those of Pt's alloys with Cr or Fe (CrPt₃, FePt, FePt₃ and Fe₃Pt) lay about as far below.", "r²SCAN can give a metal moments that are too large, or that the real one lacks, and can choose the wrong order."], "values": {"formation_energy_eV_per_atom": -0.485, "energy_above_hull_meV_per_atom": 133, "cohesive_energy_eV_per_atom": 4.95, "band_gap_eV": 0.0, "states_at_fermi_level_per_eV_per_atom": 0.57, "unenhanced_sommerfeld_coefficient_mJ_per_K2_per_mol_of_atoms": 1.33, "density_g_per_cm3": 6.56, "volume_Å3_per_atom": 17.81, "magnetic_order": "antiferromagnetic", "kind_of_order_is_decided_in_this_method": true, "net_moment_μB_per_formula_unit": 0.0, "formation_energy_with_spin_orbit_eV_per_atom": -0.482, "band_gap_with_spin_orbit_eV": 0.0, "states_at_fermi_level_with_spin_orbit_per_eV_per_atom": 0.56, "dimensions_of_bonding": 3, "is_polar": false, "nearest_neighbours_Å": {"Sc–Co": 2.67, "Sc–Pt": 2.78}, "neighbours": {"Sc1": "4 Co (1 at 2.70 and 3 at 2.79 Å), 1 Pt at 2.79 Å and 6 Sc (3 at 3.05 and 3 at 3.12 Å)", "Sc2": "4 Co (3 at 2.67 and 1 at 2.76 Å), 3 Pt at 2.78 Å and 6 Sc (3 at 3.12 and 3 at 3.30 Å)", "Co": "8 Sc at 2.67 to 2.79 Å and 3 Pt at 3.10 Å", "Pt": "8 Sc (6 at 2.78 and 2 at 2.79 Å) and 6 Co at 3.10 Å"}, "lowest_mixture_of_other_formulas": [{"formula": "ScCo", "space_group": "Pm-3m", "share_of_atoms": 0.571, "formation_energy_eV_per_atom": -0.295, "structure_is_from": "the Materials Project"}, {"formula": "Sc2Pt", "space_group": "Pnma", "share_of_atoms": 0.429, "formation_energy_eV_per_atom": -1.047, "structure_is_from": "the Materials Project"}], "energy_above_that_mixture_meV_per_atom": 133}, "structure": {"cell": {"a": 4.466, "c": 21.654}, "sites": [["Sc", "6c", 0, 0, 0.129], ["Sc", "6c", 0, 0, 0.381], ["Co", "6c", 0, 0, 0.2536], ["Pt", "3a", 0, 0, 0]], "relaxed_in": "r²SCAN", "before_relaxation": {"source": "a calculated one from the Alexandria database", "space_group": "R-3m", "cell": {"a": 4.465, "c": 21.666}, "sites": [["Sc", "6c", 0, 0, 0.1291], ["Sc", "6c", 0, 0, 0.3811], ["Co", "6c", 0, 0, 0.2528], ["Pt", "3a", 0, 0, 0]]}}, "run_times": {"relaxation_and_ground_state": ["The learned potential PET-OMat, first guess at the structure, which DFT may not use (7 atoms): 8 s on 4 vCPUs (AMD EPYC).", "r²SCAN single point, 9 runs: from 8 s (7 atoms, 256 k-points, light settings) to 39 s (7 atoms, 864 k-points, spin-polarised) on 4 vCPUs (AMD EPYC), summing to 2.9 min.", "r²SCAN single point, 6 runs (14 atoms, spin-polarised): from 12 s (128 k-points, light settings) to 24 s (336 k-points) on 16 vCPUs (AMD EPYC), summing to 1.7 min.", "r²SCAN relaxation, 5 runs (spin-polarised): from 13 s (7 atoms, 338 k-points, 5 steps) to 21 s (14 atoms, 144 k-points, 5 steps) on 16 vCPUs (AMD EPYC), summing to 86 s.", "r²SCAN single point with band energies (14 atoms, 336 k-points, bands at 265 k-points, spin-polarised): 52 s on 16 vCPUs (AMD EPYC).", "r²SCAN single point with density of states (14 atoms, 80 k-points, 640-point k-mesh for the density of states, spin-polarised): 29 s on 16 vCPUs (AMD EPYC).", "r²SCAN+SOC single point with density of states (14 atoms, 80 k-points, 640-point k-mesh for the density of states): 88 s on 16 vCPUs (AMD EPYC).", "Together these used 1.8 vCPU-hours."]}}